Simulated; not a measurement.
{"formula": "ZnTe", "space_group": "F-43m", "property": "a dopant's or impurity's charge states, levels and formation energy", "of": {"defect": "Er on Zn's site"}, "series": ["Guests on Zn's site in ZnTe (F-43m)", "Er on Zn's site in different crystals"], "results": {"r²SCAN+rVV10": {"method": {"name": "r²SCAN+rVV10 supercell at one k-point, searched from several starting structures in PBEsol, corrected for its size, and set against HSE06's band edges, with the energies of the states that are stable or nearly so from a larger supercell of 128 atoms, with the 4f electrons of Er held in the core, as many as Er³⁺ has", "program": "VASP 6.6.1 for the supercells and the alignment of the band edges, and our DFT code for the host's permittivities, gap in HSE06 and competing phases, with our own scripts for the search, the relaxations and the size correction", "known_error": "As it's run here, 16 levels of single donors were 0.12 eV from measured ones on average, or 39% of their mean depth. It gave no value for 4 more, which may be the harder ones. The tests of the method as it's run here weren't blind: the calculation, and our rules for which values count, were refined after results on those cases had been seen, though nothing was fitted to them. With earlier builds and no larger supercell, a blind test missed our pass mark on 20 donors, whose depths were 0.15 eV from measured ones on average (75% of the mean depth). Any level at which the 4f shell of Er gains or loses an electron is missing, and so is any charge that needs one. Formation energies were checked only for 8 interstitial 3d metals in Si, and were 0.43 eV (16%) from measured ones on average, and mostly too low.", "formation_energies": "They are VASP's, all raised by 0.01 eV, which is our DFT code's difference from it on single points at a charge of +1, each with its own elements. That is because VASP's PAW files here are lighter."}, "values": {"host_band_gap_in_HSE06_eV": 2.32, "stable_charges": [1, -1], "transition_levels": [{"charges": "+1/-1", "above_valence_band_eV": 2.0, "below_conduction_band_eV": 0.32}], "formation_energy_with_fermi_level_at_valence_band_top_eV": {"+1": -1.97, "-1": 2.04, "-2": 4.79, "-3": 7.4}, "formation_energy_with_fermi_level_in_mid_gap_eV": -0.81, "growth_for_these_energies": {"chemical_potentials_from_elements_at_0_K_eV": {"Er": 0.0, "Zn": 0.0}}}, "bader_charges": {"method": "Bader's partition of r²SCAN+rVV10's density in our DFT code, on VASP's structures and spins, in units of e. They are usually much smaller than formal charges.", "by_the_cell's_charge": {"+1": {"guest": 1.74, "atom_that_it_replaces": 0.6, "nearest_neighbours": [{"element": "Te", "count": 4, "mean_charge": -0.8, "in_the_perfect_crystal": -0.6}]}, "−1": {"guest": 1.66, "atom_that_it_replaces": 0.6, "nearest_neighbours": [{"element": "Zn", "count": 2, "mean_charge": 0.28, "in_the_perfect_crystal": 0.6}, {"element": "Te", "count": 4, "mean_charge": -0.8, "in_the_perfect_crystal": -0.6}]}}}, "second_code": {"method": "Our DFT code repeated the stable states in r²SCAN+rVV10 as single points on VASP's structures and spins, with its own PAW files and its own energies of the elements. It then searched each for a lower electronic state, with the spin free and the atoms held. The structures, the band edges, any change in a larger supercell and any hydrogen-like estimate are taken from the first calculation, so those aren't checked.", "levels_above_valence_band": {"(+1/−1)": {"VASP_eV": 2.0, "dft_eV": 2.01, "difference_as_percent_of_the_gap": 0.1}}, "formation_energy_from_the_elements_in_mid_gap": {"VASP_eV": -0.82, "dft_eV": -0.81, "difference_as_percent": 1.8}, "search_by_charge": {"+1": "It found no state more than 0.05 eV lower.", "−1": "It found no state more than 0.05 eV lower."}}, "g0w0": {"method": "Our DFT code ran G₀W₀ from r²SCAN, without spin–orbit coupling, on the host's own cell, with a k-mesh of 4×4×4, and on the defect's closed shells, with the supercell's 54 sites and one k-point. A closed shell's quasiparticle gives the level with the atoms held, and our own code corrects that for the cell's size, taking its charge as a point. VASP's energy of the relaxation that follows is added where an electron leaves, and subtracted where one arrives. A level that takes several electrons at once is the mean of its steps. These levels weren't converged in the cell's size or checked against measurements, and a d or f level can depend strongly on the functional from which G₀W₀ starts.", "host's_gap_eV": 2.53, "levels": {"(+1/−1)": {"r²SCAN+rVV10's_level_as_percent_of_HSE06's_gap": 86, "G₀W₀'s_level_above_its_valence_band_eV": 2.27, "as_percent_of_its_gap": 89, "steps": [{"from_charge": 1, "to_charge": 0, "G₀W₀'s_level_with_the_atoms_held_eV": 2.8, "r²SCAN+rVV10's_relaxation_energy_eV": 0.15, "change_in_a_larger_supercell_eV": -0.01}, {"from_charge": -1, "to_charge": 0, "G₀W₀'s_level_with_the_atoms_held_eV": 1.21, "r²SCAN+rVV10's_relaxation_energy_eV": 0.7, "change_in_a_larger_supercell_eV": -0.01}]}}}}, "HSE06": {"method": {"name": "HSE06 supercell at one k-point, with the atoms relaxed from where r²SCAN+rVV10 left them after a search in PBEsol, and corrected for its size, with r²SCAN+rVV10's changes of energy in a larger supercell of 128 atoms, with the 4f electrons of Er held in the core, as many as Er³⁺ has", "program": "Our DFT code, after the semilocal runs in VASP 6.6.1, with our own scripts for the search, the relaxations and the size correction", "known_error": "As it's run here, 19 levels of single donors were 0.10 eV from measured ones on average, or 32% of their mean depth. It gave no value for 1 more, which may be the harder ones. The tests of the method as it's run here weren't blind: the calculation, and our rules for which values count, were refined after results on those cases had been seen, though nothing was fitted to them. With an earlier build of VASP, no larger supercell and the atoms held, a blind test missed our pass mark on 20 donors, whose depths were 0.13 eV from measured ones on average (59% of the mean depth). Any level at which the 4f shell of Er gains or loses an electron is missing, and so is any charge that needs one."}, "values": {"host_band_gap_eV": 2.32, "stable_charges": [1, -1], "transition_levels": [{"charges": "+1/-1", "above_valence_band_eV": 2.11, "below_conduction_band_eV": 0.22}]}}, "DD-RSH-CAM": {"method": {"name": "DD-RSH-CAM supercell at one k-point, with the atoms relaxed from where r²SCAN+rVV10 left them after a search in PBEsol, and corrected for its size, with r²SCAN+rVV10's changes of energy in a larger supercell of 128 atoms, with the 4f electrons of Er held in the core, as many as Er³⁺ has", "program": "Our DFT code, after the semilocal runs in VASP 6.6.1, with our own scripts for the search, the relaxations and the size correction", "known_error": "As it's run here, 20 levels of single donors were 0.15 eV from measured ones on average, or 50% of their mean depth, and mostly too deep. The tests of the method as it's run here weren't blind: the calculation, and our rules for which values count, were refined after results on those cases had been seen, though nothing was fitted to them. With an earlier build of VASP, no larger supercell and the atoms held, a blind test missed our pass mark on 17 donors, whose depths were 0.19 eV from measured ones on average (79% of the mean depth). Any level at which the 4f shell of Er gains or loses an electron is missing, and so is any charge that needs one."}, "values": {"host_band_gap_eV": 2.81, "stable_charges": [1, -1], "transition_levels": [{"charges": "+1/-1", "above_valence_band_eV": 2.34, "below_conduction_band_eV": 0.47}]}}}, "agreement": "The functionals r²SCAN+rVV10, HSE06 and DD-RSH-CAM agree that this defect can turn positive (a donor level) or negative (an acceptor level), and that it is stable at a charge of +1 and −1. A level counts here however deep it is, and needn't dope the crystal. The one level that can be compared is (+1/−1): r²SCAN+rVV10, HSE06 and DD-RSH-CAM put it 86%, 91% and 83% of the way up their gaps, and differ by 8% of the gap. These results aren't independent: the hybrids start from r²SCAN+rVV10's structures and spins, or from each other's, and try no other charge, and r²SCAN+rVV10 takes HSE06's band edges.", "formation_energy_from_the_elements_in_mid_gap": {"about": "The guest comes from its element at 0 K, and any atom that it replaces returns to its own, so no compound limits their chemical potentials. The Fermi level is in the middle of HSE06's gap, and each method has its own lowest charge there. The elements have r²SCAN's structures and magnetic orders in each method, but for weak moments and moves worth under 0.05 eV, and any change that r²SCAN found in a larger supercell is added in each. Unless it's noted otherwise, the r²SCAN and rev-vdW-DF2 values are VASP's, shifted by our DFT code's difference from it on single points in r²SCAN. The HSE06 value comes from the same code and supercells as its levels, with no dispersion forces. The rev-vdW-DF2 value comes from single points in VASP on r²SCAN's structures and spins, at each charge within 0.5 eV of the lowest in r²SCAN. HSE06's and rev-vdW-DF2's formation energies haven't been checked against measurements. The 4f electrons of Er are held in the core, in the metal too, which may move all these values alike by some tenths of an eV.", "r²SCAN+rVV10": {"program": "VASP, shifted towards our DFT code", "charge": 1, "energy_eV": -0.81}, "HSE06": {"program": "our DFT code", "charge": 1, "energy_eV": -0.59, "by_charge_with_fermi_level_at_valence_band_top_eV": {"+1": -1.75, "−1": 2.46}}, "rev-vdW-DF2": {"program": "VASP, shifted towards our DFT code", "charge": 1, "energy_eV": -0.42}, "agreement": {"on_the_sign": "they agree", "spread_eV": 0.39, "spread_as_percent_of_the_mean_size": 64}}, "explaining_quantities": {"about": "These are for the first supercell, and the charges that came out stable, except those whose energy is only an estimate. Each functional relaxes from the last one's structure, and stops once it's predicted to gain under 8 meV more (16 in r²SCAN, after its first step), so distances may be a few hundredths of an Å off its own minimum, or still the last one's. One k-point can split bonds that should be equal, by as much as 6% for a soft centre in a narrow gap, and so a splitting of that size doesn't show a real distortion. A guest's move off its site may be false too. Orbitals are Kohn–Sham ones at the supercell's one k-point, which misses the band edges, and count from that functional's own valence-band top with no correction for the cell's charge, so they aren't transition levels. The nearest atoms needn't all be bonded.", "host_band_edges_on_r²SCAN+rVV10's_structure_with_the_mean_potentials_aligned": {"r²SCAN+rVV10": {"valence_band_top_eV": 0.0, "conduction_band_bottom_eV": 1.84}, "HSE06": {"valence_band_top_eV": -0.28, "conduction_band_bottom_eV": 2.05}}, "host_static_permittivity_in_r²SCAN_principal_values": [10.3, 10.3, 10.3], "r²SCAN+rVV10": {"moments_and_shares": "within VASP's atomic spheres", "nearest_atoms_of_the_replaced_atom_Å": {"Te": [2.63, 2.63, 2.64, 2.64]}, "by_charge": {"+1": {"no_atom_moved_in_this_functional": true, "nearest_atoms_Å": {"Te": [2.86, 2.86, 2.88, 2.88]}, "guest_off_its_site_Å": 0.14, "largest_move_of_a_host_atom_Å": 0.3, "the_cell's_moment_μB": 0, "highest_filled_orbital": {"eV": -0.17, "percent_on_the_guest": 2}, "lowest_empty_orbital": {"eV": 2.23, "percent_on_the_guest": 64}}, "-1": {"no_atom_moved_in_this_functional": true, "nearest_atoms_Å": {"Te": [2.85, 2.89, 2.92, 2.96], "Zn": [2.88, 3.29]}, "guest_off_its_site_Å": 0.34, "largest_move_of_a_host_atom_Å": 1.52, "the_cell's_moment_μB": 0, "highest_filled_orbital": {"eV": 0.72, "percent_on_the_guest": 19}, "lowest_empty_orbital": {"eV": 2.18, "percent_on_the_guest": 39}}}}, "HSE06": {"moments_and_shares": "Hirshfeld's and Voronoi's, in our DFT code", "nearest_atoms_of_the_replaced_atom_Å": {"Te": [2.63, 2.63, 2.64, 2.64]}, "by_charge": {"+1": {"no_atom_moved_in_this_functional": true, "nearest_atoms_Å": {"Te": [2.86, 2.86, 2.88, 2.88]}, "guest_off_its_site_Å": 0.14, "largest_move_of_a_host_atom_Å": 0.3, "the_cell's_moment_μB": 0, "highest_filled_orbital": {"eV": -0.22, "percent_on_the_guest": 1}, "lowest_empty_orbital": {"eV": 2.76, "percent_on_the_guest": 42}}, "-1": {"nearest_atoms_Å": {"Te": [2.87, 2.9, 2.94, 2.99], "Zn": [2.92, 3.29]}, "guest_off_its_site_Å": 0.33, "largest_move_of_a_host_atom_Å": 1.49, "the_cell's_moment_μB": 0, "highest_filled_orbital": {"eV": 0.86, "percent_on_the_guest": 10}, "lowest_empty_orbital": {"eV": 2.7, "percent_on_the_guest": 25}}}}, "DD-RSH-CAM": {"moments_and_shares": "Hirshfeld's and Voronoi's, in our DFT code", "nearest_atoms_of_the_replaced_atom_Å": {"Te": [2.63, 2.63, 2.64, 2.64]}, "by_charge": {"+1": {"no_atom_moved_in_this_functional": true, "nearest_atoms_Å": {"Te": [2.86, 2.86, 2.88, 2.88]}, "guest_off_its_site_Å": 0.14, "largest_move_of_a_host_atom_Å": 0.3, "the_cell's_moment_μB": 0, "highest_filled_orbital": {"eV": -0.21, "percent_on_the_guest": 1}, "lowest_empty_orbital": {"eV": 3.06, "percent_on_the_guest": 42}}, "-1": {"nearest_atoms_Å": {"Te": [2.85, 2.88, 2.91, 2.97], "Zn": [2.96, 3.3]}, "guest_off_its_site_Å": 0.34, "largest_move_of_a_host_atom_Å": 1.46, "the_cell's_moment_μB": 0, "highest_filled_orbital": {"eV": 1.07, "percent_on_the_guest": 10}, "lowest_empty_orbital": {"eV": 3.05, "percent_on_the_guest": 27}}}}}, "structure": {"host": {"relaxed_in": "r²SCAN+rVV10", "relaxed_by": "our DFT code", "cell": {"a": 6.081}, "sites": [["Zn", "4a", 0, 0, 0], ["Te", "4c", 0.25, 0.25, 0.25]], "starting_structure": "a measured one from the Crystallography Open Database"}, "defect_in_r²SCAN+rVV10": {"supercell_vectors_Å": [[9.122, 0.0, -9.122], [0.0, 9.122, -9.122], [9.122, 9.122, 0.0]], "the_16_nearest_atoms_from_the_guest_by_charge_Å": {"+1": [["Te", -1.68, -1.55, 1.72], ["Te", 1.73, -1.55, -1.68], ["Te", -1.6, 1.78, -1.6], ["Te", 1.62, 1.75, 1.62], ["Zn", -3.09, -2.97, -0.02], ["Zn", -0.01, -2.96, -3.09], ["Zn", 3.13, -2.96, 0.07], ["Zn", 0.06, -2.96, 3.13], ["Zn", -3.06, 0.11, -3.06], ["Zn", 3.1, 0.12, 3.1], ["Zn", -3.08, 0.2, 3.12], ["Zn", 3.13, 0.2, -3.08], ["Zn", 0.07, 3.22, -3.06], ["Zn", -3.07, 3.22, 0.07], ["Zn", 3.09, 3.22, -0.02], ["Zn", -0.03, 3.22, 3.1]], "-1": [["Te", 1.95, 1.61, 1.33], ["Zn", -2.15, 0.78, 1.77], ["Te", -1.69, -1.85, 1.43], ["Te", -1.57, 1.61, -1.86], ["Te", 1.47, -1.64, -1.98], ["Zn", -0.42, 2.43, 2.18], ["Zn", 0.09, -3.2, 2.79], ["Zn", 3.22, -0.12, 2.83], ["Zn", 3.0, -3.06, -0.37], ["Zn", -3.03, -3.16, -0.37], ["Zn", 3.2, 3.09, -0.42], ["Zn", -2.98, -0.03, -3.35], ["Zn", -3.21, 3.15, -0.43], ["Zn", 0.04, 3.01, -3.4], ["Zn", 3.09, -0.15, -3.45], ["Zn", 0.04, -3.24, -3.52]]}}}, "notes": {"on all the methods": ["Charges from +1 to −3 were calculated, in a supercell of 54 atoms whose images lie 12.9 Å apart. There, at one mean-value k-point, away from Γ, VASP relaxed 64 defect structures with PBEsol, and then, with r²SCAN+rVV10, the best at each charge that the defect held. A relaxation stops, often at its first step in the second functional, once it is predicted to gain under 4 meV more in the first or 8 meV in the second (16 after its first step), and that gain is counted. One that runs out of steps may have up to 50 meV left. The size correction (after Kumagai and Oba) uses a static permittivity of 10.3. Of the structures in PBEsol, 32 began from random distortions, at charges of +1, 0, −1 and −2. Where PBEsol left other forms near the best there, the lowest few were relaxed in r²SCAN+rVV10 too. Last, eight in PBEsol began from the best structure of a nearby charge. That stage, with its finds carried to nearby charges, lowered the first supercell's own state by 0.14 eV at −1 and 0.10 eV at −2.", "The 4f electrons of Er are held in the core, so any band edge, level or trapping that they would bring is left out.", "This Er has its usual valence at a charge of +1, so at −1 the last electrons may be trapped on the host's atoms beside it.", "Only the nearest neighbours are listed, so longer bonds may be left out.", "Every value leaves out spin–orbit coupling, which in r²SCAN+rVV10 narrows the host's gap by 0.27 eV (15%).", "The host was relaxed with its symmetry kept. On a coarser k-mesh that both codes took, VASP's gap with the supercell's PAW files differs from our DFT code's in HSE06 by −0.140 eV (−6.0%), and in DD-RSH-CAM by −0.109 eV (−3.9%). The conduction-band bottom is set by our DFT code's gap, so depths below it from VASP's cells would change by as much against VASP's own.", "DD-RSH-CAM's share of exact exchange comes from the electronic permittivity in r²SCAN, and wasn't made self-consistent. Fitted to the screening in the random-phase approximation on r²SCAN's bands, its inverse range is 1.19 Å⁻¹.", "The search can still miss a lower structure. In 91 settled defects of a random sample, twelve further random starting structures at each charge that they held lowered the least energy at some Fermi level by over 0.1 eV in 11, in r²SCAN's first supercell. The median of those falls was 0.4 eV (17% of the gap), and the largest 1.9 eV. Counting unstable charges too, 27 of 424 states fell by over 0.1 eV. This record's values include no such further random structures.", "At a charge of −1 and −2, the stage with random starts replaced the search's earlier state, for a gain of under 0.5 eV. That earlier state didn't go on to any larger supercell or hybrid, where it could be the lower. ", "To scale any error here, 0.1 eV is 4.3% of this crystal's gap in HSE06. The tests and other runs of ours that the methods' notes cite mostly used earlier builds of the programs."], "on r²SCAN+rVV10": ["Aligned by the mean electrostatic potential, HSE06's valence-band top lies 0.28 eV below r²SCAN+rVV10's, and its conduction-band bottom 0.21 eV above r²SCAN+rVV10's, whose gap is 1.84 eV with the supercell's settings. Unless it is said below, a deep level stays put while those edges move, so its depth changes by that edge's shift.", "With r²SCAN+rVV10, VASP also relaxed the states that are stable or nearly so in a larger supercell, of 128 atoms whose images lie 17.2 Å apart, and corrected them likewise. That changed their energies by −0.03 eV at +1, −0.04 eV at 0, +0.01 eV at 0 with the electron trapped and −0.05 eV at −1. The results include those changes, while the structures are the first cell's. Any other charge takes the change of the nearest one that was repeated without a trapped carrier. Counting from the valence-band top, the first cell alone gave (+1/−1) at 2.02 eV.", "The level (+1/−1) takes more than one electron at once (negative U), and there the charge 0 lies 0.27 eV higher with its electron self-trapped (and its self-interaction taken out).", "At a charge of +1, it has 4 Te at 2.87 Å, where Zn had 4 Te at 2.63 Å. At a charge of −1, it has 4 Te at 2.85 to 2.96 Å and 2 Zn at 2.88 to 3.29 Å, where Zn had 4 Te at 2.63 Å, and lies 0.3 Å off the site, and one Zn atom has moved 1.5 Å towards the defect's site.", "At a charge of −3 it or the atoms near it can rearrange, but the best such structure that was found misses being stable by 0.71 eV where it comes nearest: it has 2 Zn at 2.75 Å and 4 Te at 2.83 to 2.99 Å, where Zn had 4 Te at 2.63 Å, and lies 0.5 Å off the site, and 2 Zn atoms have moved 1.8 Å towards the defect's site.", "These further numbers aren't settled. The distortion that traps the electron costs 0.18 eV, so that its light would peak at 2.10 eV.", "With the Fermi level at the valence-band top, the formation energy is 0.30 eV at a charge of 0. By these runs that charge is never stable.", "The formation energies count from the elements at 0 K, and not from a real growth, since a compound that limits that is held out so that predictions can be checked on it. So they don't tell how readily the defect forms, and may be below zero."], "on HSE06": ["Our DFT code then relaxed the perfect cell and six of the defect's structures in HSE06, on the same lattice but without dispersion forces. The perfect cell's atoms hardly moved. The valence-band top is the perfect cell's highest level, moved by HSE06's step from its k-point to the true top, and the gap of 2.3 eV is HSE06's by our DFT code.", "At each structure's end our DFT code searched for a lower electronic state, with the net spin free. The atoms were held in that search, so it can miss a state that is lower only once they have moved. For the states that count it found none more than 0.03 eV lower.", "With r²SCAN+rVV10, VASP also relaxed the states that are stable or nearly so in a larger supercell, of 128 atoms whose images lie 17.2 Å apart, and corrected them likewise. That changed their energies by −0.03 eV at +1, +0.01 eV at 0 and −0.05 eV at −1. HSE06 wasn't run in that cell, and its energies at those charges are given the same changes. Any other charge takes the change of the nearest one that was repeated without a trapped carrier. Where its own electron is spread and not trapped, that state takes the change of the one without it.", "As the Fermi level rises through the gap, the defect's charge goes from +1 to −1. (+1/−1) lies 2.11 eV above the valence-band top and 0.22 eV below the conduction-band bottom. It takes more than one electron at once (negative U), and there the charge 0 lies 0.20 eV higher by a hydrogen-like estimate.", "Counting from the valence-band top, the study from r²SCAN+rVV10's energies, in the same gap, has (+1/−1) at 2.01 eV.", "At a charge of +1, it has 4 Te at 2.87 Å, where Zn had 4 Te at 2.63 Å. At a charge of −1, it has 4 Te at 2.87 to 2.99 Å and 2 Zn at 2.92 to 3.29 Å, where Zn had 4 Te at 2.63 Å, and lies 0.3 Å off the site, and one Zn atom has moved 1.5 Å towards the defect's site.", "The defect's own relaxation in HSE06 gained 0.00 eV at +1, 0.01 eV at 0, 0.01 eV at −1, 0.02 eV at −2 and 0.01 eV at −3."], "on DD-RSH-CAM": ["Our DFT code then relaxed the perfect cell and six of the defect's structures in DD-RSH-CAM, on the same lattice but without dispersion forces. The perfect cell's atoms hardly moved. The valence-band top is the perfect cell's highest level, moved by DD-RSH-CAM's step from its k-point to the true top, and the gap of 2.8 eV is DD-RSH-CAM's by our DFT code. DD-RSH-CAM's share of exact exchange falls from 100% at short range to 13% at long range, which is the inverse of the crystal's electronic permittivity, and is half way between at 0.4 Å.", "At each structure's end our DFT code searched for a lower electronic state, with the net spin free. The atoms were held in that search, so it can miss a state that is lower only once they have moved. For the states that count it found none more than 0.03 eV lower.", "With r²SCAN+rVV10, VASP also relaxed the states that are stable or nearly so in a larger supercell, of 128 atoms whose images lie 17.2 Å apart, and corrected them likewise. That changed their energies by −0.03 eV at +1, +0.01 eV at 0 and −0.05 eV at −1. DD-RSH-CAM wasn't run in that cell, and its energies at those charges are given the same changes. Any other charge takes the change of the nearest one that was repeated without a trapped carrier. Where its own electron is spread and not trapped, that state takes the change of the one without it.", "As the Fermi level rises through the gap, the defect's charge goes from +1 to −1. (+1/−1) lies 2.34 eV above the valence-band top and 0.47 eV below the conduction-band bottom. It takes more than one electron at once (negative U), and there the charge 0 lies 0.29 eV higher.", "Counting from the valence-band top, the study from r²SCAN+rVV10's energies, in HSE06's gap of 2.3 eV, has (+1/−1) at 2.01 eV. That puts (+1/−1) 0.32 eV below HSE06's conduction-band bottom.", "At a charge of +1, it has 4 Te at 2.87 Å, where Zn had 4 Te at 2.63 Å. At a charge of −1, it has 4 Te at 2.85 to 2.97 Å and 2 Zn at 2.96 to 3.30 Å, where Zn had 4 Te at 2.63 Å, and lies 0.3 Å off the site, and one Zn atom has moved 1.5 Å towards the defect's site.", "At a charge of −3 it can rearrange, but the best such structure that was found misses being stable by 0.48 eV where it comes nearest: it has 2 Zn at 2.80 Å and 4 Te at 2.82 to 2.98 Å, where Zn had 4 Te at 2.63 Å, and lies 0.5 Å off the site, and 2 Zn atoms have moved 1.7 to 1.8 Å towards the defect's site.", "The defect's own relaxation in DD-RSH-CAM gained 0.00 eV at +1, 0.01 eV at 0, 0.03 eV at −1, 0.05 eV at −2 and 0.06 eV at −3.", "The following capture's numbers are only for information, and aren't settled, since one of its two states isn't counted as stable. At a charge of −1 the defect can capture a hole from the valence-band top, which frees 2.04 eV. The atoms then rearrange, by 17.2 amu^½ Å in mass-weighted distance, and give 0.76 eV to phonons, so the emission peaks at 1.28 eV. Of that relaxation, 0.05 eV is the correction for the cell's size, mostly for the ions' polarisation beyond it. The motion and its forces are only those within the cell. An atom moves by 1.5 Å or more, even to the nearest copy of the final structure. Any error in DD-RSH-CAM's gap passes into these energies. So this capture's relaxation probably includes a step from one well to another, which one pair of parabolas doesn't describe, and no phonon energy, Huang–Rhys factor, barrier or width is given. This capture is at the level (0/−1), 2.04 eV above the valence-band top and 0.76 eV below the conduction-band bottom. That isn't among the levels above, since the state at a charge of 0 misses being stable by 0.29 eV where it comes nearest. In that state, with one unpaired electron and 43% of the atoms' spin on one Er, it has 4 Te at 2.87 Å, where Zn had 4 Te at 2.63 Å."]}, "run_times": ["HSE06 single point, with a search for lower states, in our DFT code (54 atoms): 340 s on 8 vCPUs (AMD EPYC).", "HSE06 relaxation, with a search for lower states, in our DFT code, 7 runs (54 atoms): 285 to 766 s each on 8 vCPUs (AMD EPYC, Intel Xeon).", "HSE06 band edges of the host in our DFT code (2 atoms): 15 s on 16 vCPUs (Intel Xeon).", "DD-RSH-CAM single point, with a search for lower states, in our DFT code, 2 runs (54 atoms): 454 to 455 s each on 8 vCPUs (AMD EPYC).", "DD-RSH-CAM relaxation, with a search for lower states, in our DFT code, 8 runs (54 atoms): 247 to 2,915 s each on 8 vCPUs (AMD EPYC, Intel Xeon).", "DD-RSH-CAM band edges of the host in our DFT code (2 atoms): 18 s on 16 vCPUs (Intel Xeon).", "HSE06 single point of a reference in our DFT code, 2 runs (2 atoms): 21 to 30 s each on 8 vCPUs (AMD EPYC).", "r²SCAN+rVV10 single point, with a search for lower states, in our DFT code, 3 runs (54 atoms): 51 to 78 s each on 8 vCPUs (AMD EPYC).", "r²SCAN+rVV10 single point of a reference in our DFT code, 2 runs (2 atoms): 4 to 5 s each on 8 vCPUs (AMD EPYC).", "G₀W₀ of the host in our DFT code (2 atoms): 8 s on 16 vCPUs (AMD EPYC).", "G₀W₀ of a doped supercell in our DFT code, 2 runs (54 atoms): 114 to 346 s each on 16 vCPUs (AMD EPYC)."]}